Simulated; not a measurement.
{"formula": "TiMnRuGa", "space_group": "F-43m", "property": "magnetocrystalline anisotropy and orbital moments", "method": {"name": "r²SCAN with spin–orbit coupling, in the projected form, by second variation, summed by tetrahedra", "program": "dft", "known_error": "On 20 ferromagnetic metals in our tests, given their measured structures and orders, it had the measured easy direction for 16 and the anisotropy constant within a factor of two for 10, but another order can reverse its sign. r²SCAN has no unique form for spins that can tilt. On 60 random magnets with small cells, in the DFT code but with smearing, older PAW data and coarser k-meshes, the spin–orbit part in its multicollinear form, which we trust less, differed from the projected form's by a median of 21%, and had the other sign for 6. In the projected form, second variation came within 10% of self-consistent runs for 56 of the 58 of those that had both."}, "notes": ["The anisotropy is for 0 K, and includes the dipolar energy. We haven't tested the orbital moments against measurements.", "The remaining notes are on the crystal's structure and ground state.", "r²SCAN can give a metal moments that are too large, or that the real one lacks, and can choose the wrong order."], "caution": "The crystal's structure or ground state is in some doubt; see the notes after the results.", "values": {"anisotropy_constant_MJ_per_m3": 0.036, "anisotropy_energy_meV_per_magnetic_atom": 0.013, "easy_axis": "[1 −1 1]", "direction_is_clear_of_the_k_point_error": false, "orbital_moments_μB": {"spins along [1 −1 1]": {"Ti": -0.011, "Mn": 0.023, "Ru": 0.006}, "spins along [110]": {"Ti": -0.008, "Mn": 0.022, "Ru": 0.004}}}, "structure": {"cell": {"a": 6.074}, "sites": [["Ti", "4a", 0, 0, 0], ["Mn", "4c", 0.25, 0.25, 0.25], ["Ru", "4d", 0.75, 0.75, 0.75], ["Ga", "4b", 0.5, 0.5, 0.5]], "relaxed_in": "r²SCAN", "starting_structure": "a calculated one from the Open Quantum Materials Database"}, "ground_state": {"method": "r²SCAN", "program": "dft", "energy_above_hull_meV_per_atom": 49, "magnetic_order": "antiferromagnetic"}, "notes_on_the_results": {"notes": ["In the calculated order, spins are opposed in 1/4 of the Mn–Mn pairs at 4.30 Å and in half at 6.07 Å. The real crystal's pattern can be another.", "Spin–orbit coupling is added to the collinear state by second variation. In r²SCAN the spin moments within atomic spheres are Ti ±0.52 and ±0.25; Mn ±3.36 and ±3.26; Ru ±0.30 and ±0.05; Ga ±0.05 and ±0.02 μB. The magnetic atoms are taken to be those of Mn.", "The easy axis comes out as [1 −1 1]. Spins at right angles to it, along [110], cost 0.0126 meV per magnetic atom more, so K = 0.0360 MJ/m³, to within about 0.0271 from the k-points and how they are summed. K is too near its error, so which direction is easier isn't settled. The order has less symmetry than the crystal, and this is for the domain whose spins are reversed by the shortest step along [1 −1 2] and kept by that along [121].", "In meV per magnetic atom, the energy along [110] less that along [1 −1 1] is made of +0.044 from spin–orbit coupling in second variation with smearing, +0.013 from removing the smearing and −0.044 from the dipolar fields between the atoms (without a sample's shape). Half the change in each element's spin–orbit energy is Ti −0.013, Mn −0.016, Ru +0.078, Ga −0.009. That splits what two elements cause together equally between them, and would add up to the first part if second order were exact.", "Orbital moments are means over a site's atoms, projected on orthogonalised (Löwdin) atomic orbitals, in second variation, and positive where parallel to the atom's spin.", "The dipolar part is summed over the spin density of the run without spin–orbit coupling. It leaves out each atom's field on itself, taking an atom to be all the points that lie nearest to it.", "In its projected form, r²SCAN sees the spin density only along the direction that is being tested, so a tilt of the spins away from that direction has no exchange field.", "The finest k-mesh has 1,568 points. The directions' energies are summed on it by tetrahedra, which have no smearing but converge more slowly with the k-mesh. The density, the spin and orbital moments and the elements' shares have a Gaussian smearing of 0.1 eV. The PAW data and the cutoff, of 528 eV, are the defaults of the DFT code.", "The remaining notes are on the crystal's structure and ground state.", "In its magnetic order, a distortion shifts atoms by up to 0.02 Å, which is averaged out in the structure that is given."]}, "run_times": {"this_property": ["r²SCAN single point (16 atoms, 196 k-points, spin-polarised): 63 s on 4 vCPUs (Intel Xeon).", "NumPy and SciPy, dipolar sum over the spin density: 13 s on 4 vCPUs (Intel Xeon).", "r²SCAN single point with force-theorem magnetic anisotropy, continued from the converged state, 2 runs (16 atoms, 196 k-points, spin-polarised): 4.1 min and 18 min (1,568-point k-mesh for the non-self-consistent bands) on 4 vCPUs (Intel Xeon).", "Together these used 94 vCPU-minutes."]}}